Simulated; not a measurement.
{"formula": "CsLiNpO3", "space_group": "Cmcm", "property": "magnetic ground state among collinear orders", "method": {"name": "r²SCAN", "program": "dft", "known_error": "On compounds of Ce, Yb and the actinides in our tests, it told rightly whether a magnet has a net moment or is an antiferromagnet in 29 of 41, and gave moments to 30 of 43 that have no magnetic order."}, "notes": ["The moments are spins alone, and a site's is that within a sphere whose radius is about 0.4 of its atom's shortest bond.", "A label such as O1 counts that element's sites, in the structure's order.", "The values with spin–orbit coupling rest on a further run, with no atom moved and the spins started along c. All the others leave it out. A small change in an actinide's spin doesn't show that the coupling matters little.", "A partly filled 5f shell has several states in r²SCAN, and a calculation can end in one that is up to 0.1 eV per atom above the lowest, with another gap and another ranking of the magnetic orders.", "The moments on neptunium are the spins alone, without the orbital moment, which opposes the spin and is usually as large or larger. The real moments on neptunium, and their order, may be quite different, or they may vanish.", "r²SCAN puts the filled 5f levels of neptunium too high and the empty ones too low, so the real gap may be much wider than r²SCAN's, as it was by 1.5 to 2 eV in our tests of three dioxides.", "With spin–orbit coupling a gap in r²SCAN is usually too narrow, so it needn't be nearer the real one than the gap without."], "caution": "Some of these results are doubtful; see the notes after them.", "structure": {"cell": {"a": 3.567, "b": 13.065, "c": 8.985}, "sites": [["Cs", "4c", 0, 0.266, 0.25], ["Li", "4c", 0, 0.5451, 0.25], ["Np", "4a", 0, 0, 0], ["O", "4c", 0, 0.972, 0.25], ["O", "8f", 0, 0.4, 0.5525]], "relaxed_in": "r²SCAN", "starting_structure": "a calculated one from the Alexandria database"}, "values": {"magnetic_order": "ferromagnetic", "kind_of_order_is_decided_in_this_method": false, "net_moment_μB_per_formula_unit": 3.0, "magnetisation_T": 0.33, "site_moments_μB": {"Np": 2.62, "O1": -0.03, "O2": -0.04}, "with_spin_orbit": {"sizes_of_spin_moments_μB": {"Np": 2.49}, "net_spin_moment_μB_per_formula_unit": 2.87}, "without_it_on_the_same_k_points": {"sizes_of_spin_moments_μB": {"Np": 2.62}, "net_spin_moment_μB_per_formula_unit": 3.0}, "list_of_orders": [{"order": "parallel spins", "energy_meV_per_magnetic_atom": 0}, {"order": "spins opposed in none of the Np–Np pairs at 3.57 Å, none at 4.49 Å and all at 6.77 Å", "energy_meV_per_magnetic_atom": 0.0}, {"order": "spins opposed in none of the Np–Np pairs at 3.57 Å, half at 4.49 Å and none at 6.77 Å", "energy_meV_per_magnetic_atom": 1.3}, {"order": "spins opposed in none of the Np–Np pairs at 3.57 Å, half at 4.49 Å and all at 6.77 Å", "energy_meV_per_magnetic_atom": 1.3}, {"order": "spins opposed in none of the Np–Np pairs at 3.57 Å, all at 4.49 Å and all at 6.77 Å", "energy_meV_per_magnetic_atom": 2.6}]}, "ground_state": {"method": "r²SCAN", "program": "dft", "energy_above_hull_meV_per_atom": 0}, "notes_on_the_results": {"notes": ["By their coarse meshes of k-points, the list's energies can be several meV off.", "The magnetic order is undecided, since the lowest states are too close to rank with confidence. One of them has opposed spins and no net moment, and the values are for another. The pairs that O bridges at over 140° are Np–O–Np at 4.49 Å (161°).", "This is the lowest state found from 11 collinear starts. The list's distances and energies, per Np, are from rougher runs with fewer k-points, on the structure relaxed from parallel spins. With the full k-points, and relaxed only where that promised a gain, the best other state lies within 0.1 meV per Np of it. In the rougher runs, an opposed order at +2.6 meV per Np has a gap in r²SCAN that is 0.18 eV wider than parallel spins'. The list leaves out further states, from +2.6 up."]}}